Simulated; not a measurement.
{"formula": "Dy4FeGa12", "space_group": "Im-3m", "property": "magnetic moments under pressure", "method": {"name": "r²SCAN, from cells of slightly less and more volume with the shape and atoms relaxed, at 0 K", "program": "our DFT code", "known_error": "In our tests of r²SCAN on three strongly magnetic metals, the net moment's fall with pressure was within 12% of the measured one in two of them, but three times too small in YFe₂, and in 29 crystals whose d ln m/d ln V was 1 or more, another meta-GGA found no magnetic order in half, and typically differed by a factor of two in the rest; none of those tests used our PAW files with 4f in the core."}, "notes": ["The remaining notes are on the crystal's structure and ground state.", "Dy is calculated as trivalent, with its 4f electrons held in the core, so their moment and levels are left out. Its PAW file is pslibrary's, regenerated with an added f projector that was set by agreement with VASP.", "r²SCAN puts the magnetic metals Cr, Fe and Co too low in energy beside many of their compounds, so one that has been made can seem unstable, most of all where that element is among its competing phases.", "r²SCAN can give a metal moments that are too large, or that the real one lacks, and can choose the wrong order."], "values": {"log_moment_slope_with_log_volume": 1.15, "hydrostatic_bulk_modulus_GPa": 84.6}, "structure": {"cell": {"a": 8.526}, "sites": [["Dy", "8c", 0.25, 0.25, 0.25], ["Fe", "2a", 0, 0, 0], ["Ga", "12d", 0.25, 0, 0.5], ["Ga", "12e", 0.2895, 0, 0]], "relaxed_in": "r²SCAN", "starting_structure": "a measured one from the Crystallography Open Database"}, "ground_state": {"method": "r²SCAN", "program": "our DFT code", "energy_above_hull_meV_per_atom": 5, "magnetic_order_without_4f_moments": "ferromagnetic"}, "notes_on_the_results": {"notes": ["With 2% less and more volume (steps of 0.02 in ln V), and the shape and atoms relaxed, in the same magnetic order, the pressure changes by +1.77 and −1.62 GPa, which is a bulk modulus of 84.6 GPa.", "The integral of the spin density's size, which is 0.19 μB per atom, changes by −2.34% when squeezed and by +2.27% when stretched, so d ln m/d ln V is 1.15. The net moment changes by −0.018 and +0.022 μB per formula unit."]}, "run_times": {"this_property": ["Our DFT code, r²SCAN relaxation in a fixed cell, 3 runs (17 atoms, 7×7×7 k-mesh, spin-polarised, 3 steps): 21 to 27 s each on 16 vCPUs (AMD EPYC), summing to 70 s."]}}